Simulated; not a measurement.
{"formula": "Mn3In2F8", "space_group": "C2/m", "property": "electronic permittivity and Born charges", "method": {"name": "HSE06 perturbation theory, with the ions held, on the structure from r²SCAN+U+rVV10 (U = 1.7 eV on Mn), in its magnetic order and averaged over that order's domains", "program": "dft", "known_error": "In our tests of HSE06 on 15 magnetic insulators, beside four in which it gave no value or didn't finish, the electronic permittivity was typically 6% from the measured one, and no crystal's mean error was much over 10%, except in two compounds of Eu, whose values were 20 and 51% too high, but no tested crystal was made of layers or chains."}, "notes": ["The indices and the reflectance, at normal incidence, hold well below the gap and above the vibrations, and the polarisability is by Clausius and Mossotti's relation. A single permittivity is a mean over directions, and the single index and the reflectance follow from the mean electronic permittivity. The principal indices are listed lowest first, and the birefringence is their spread.", "Tensors have x along a and y in the plane of a and b, and a Born tensor is that of the atom at its site's listed position, with a row for each direction of the field. An element's sites are numbered in the structure's order.", "The structure's stability wasn't tested in HSE06.", "The remaining notes are on the crystal's structure and ground state.", "In our tests on five chlorides and bromides, the gap in r²SCAN with a U was up to 1.5 eV too narrow. We have tested no fluoride, whose gap may be several eV too narrow.", "r²SCAN+U+rVV10 can choose the wrong magnetic order, or give one to a crystal that really has none."], "caution": "The crystal's structure or ground state is in some doubt; see the notes after the results.", "structure": {"cell": {"a": 13.932, "b": 6.368, "c": 5.527, "beta": 108.97}, "sites": [["Mn", "2a", 0, 0, 0], ["Mn", "4h", 0, 0.2587, 0.5], ["In", "4i", 0.3064, 0, 0.8455], ["F", "4i", 0.0775, 0, 0.3972], ["F", "4i", 0.4095, 0, 0.5707], ["F", "8j", 0.0812, 0.2463, 0.8957]], "relaxed_in": "r²SCAN+U+rVV10 (U = 1.7 eV on Mn)", "starting_structure": "a calculated one from the Alexandria database"}, "values": {"electronic_permittivity": 2.77, "refractive_index": 1.66, "principal_refractive_indices": [1.621, 1.668, 1.699], "birefringence": 0.079, "reflectance_below_the_gap": 0.062, "electronic_polarisability_Å3_per_formula_unit": 20.5, "electronic_permittivity_tensor": [[2.67, 0, -0.07], [0, 2.89, 0], [-0.07, 0, 2.74]], "born_charges_e": [{"site": "Mn1", "mean": 2.43, "tensor": [[2.27, 0, -0.37], [0, 2.7, 0], [-0.19, 0, 2.34]]}, {"site": "Mn2", "mean": 2.38, "tensor": [[2.14, 0, 0.07], [0, 2.47, 0], [-0.12, 0, 2.54]]}, {"site": "In", "mean": 1.6, "tensor": [[1.95, 0, 0.17], [0, 1.34, 0], [0.18, 0, 1.49]]}, {"site": "F1", "mean": -1.25, "tensor": [[-1.05, 0, -0.05], [0, -1.33, 0], [-0.04, 0, -1.37]]}, {"site": "F2", "mean": -1.31, "tensor": [[-1.81, 0, 0.63], [0, -1.04, 0], [0.7, 0, -1.08]]}, {"site": "F3", "mean": -1.32, "tensor": [[-1.19, -0.5, -0.32], [-0.53, -1.39, -0.38], [-0.31, -0.32, -1.38]]}]}, "ground_state": {"method": "r²SCAN+U+rVV10", "program": "dft", "energy_above_hull_meV_per_atom": 88, "magnetic_order": "antiferromagnetic", "kind_of_order_is_decided_in_this_method": false}, "notes_on_the_results": {"notes": ["Light that passes straight through the layers has indices of 1.666 and 1.699, which differ by 0.034.", "The remaining notes are on the crystal's structure and ground state.", "The magnetic order is undecided, since the lowest states are too close to rank with confidence.", "The gap depends on the order: in r²SCAN+U+rVV10 and on the same k-points, another state, with a net moment of 15.0 μB per formula unit, has a gap that is 0.15 eV narrower."]}, "run_times": {"this_property": ["HSE06 single point (26 atoms, 8 k-points, spin-polarised): 25 s on 16 vCPUs (AMD EPYC).", "HSE06 DFPT permittivity and Born charges with their ground state (26 atoms, 8 k-points, further k-points of its own for the field's response, spin-polarised): 10 min on 32 vCPUs (Intel Xeon).", "Together these used 5.6 vCPU-hours."]}}